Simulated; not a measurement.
{"formula": "Ca3Cu4", "space_group": "Cmcm", "property": "optical response and colour of a metal", "method": {"name": "r²SCAN", "program": "dft", "known_error": "In our tests on 21 metals, its reflectance near 633 nm missed the measured one by 4 percentage points in the median, but by 19 to 28 in copper, TiN and AuAl₂, and in an earlier test by 38 in VN."}, "notes": ["The spectrum is that of independent particles, without local fields or spin–orbit coupling. The free electrons' damping isn't calculated, but taken as 0.1 eV. The transitions between bands are smeared by 0.1 eV, and their lifetimes, which would smooth peaks and dips, are left out.", "A reflectance is a flat surface's at normal incidence, and the colour is that of its mirror reflection in daylight. They and ε are means over polarisations. The film is free-standing and has that mean ε, and the sunlight is AM1.5G. The sphere is far smaller than the wavelength, and a value for a range is a mean over photon energy.", "r²SCAN puts the filled d bands of Cu too high, so any transitions from them begin too low, in a true metal by some tenths of an eV.", "The lowest plasmon is taken as the first energy at which ε₁ rises through zero with an ε₂ under 2, or under 5 if that zero is sharp. The strongest peak of energy loss can lie far higher. Over 8 eV ε₁ often grazes zero, so the plasmon can be many eV wide, and another zero could have counted. Its energy hasn't been tested against measurement."], "values": {"unscreened_plasma_energy_of_free_electrons_eV": 3.77, "least_unscreened_plasma_energy_over_polarisations_eV": 2.82, "polarisation_of_plasmon_and_onset": "along c", "lowest_plasmon_eV": 8.88, "interband_onset_eV": null, "reflectance_percent": {"450 nm": 55, "550 nm": 69, "633 nm": 72, "650 nm": 73}, "permittivity_at_633_nm": {"ε1": -11, "ε2": 9.6}, "interband_ε2": {"0.5 eV": 100, "0.75 eV": 55, "1 eV": 40, "1.25 eV": 27, "1.5 eV": 16, "2 eV": 9.0, "3 eV": 5.1, "5 eV": 3.5}, "plasmonic_quality_−ε1/ε2_at_633_nm": 1.2, "colour_CIELAB": {"L*": 86, "a*": -1, "b*": 11, "C*": 11}, "sunlight_absorbed_by_an_opaque_piece_percent": 30, "daylight_through_a_10_nm_film_percent": 44, "width_of_hyperbolic_range_eV": 0.0, "absorption_of_a_small_sphere_in_water_um2_per_um3": {"400 to 700 nm": 36, "700 to 1350 nm": 4.1}, "mean_interband_ε2_from_800_to_2500_nm": 43}, "structure": {"cell": {"a": 4.245, "b": 10.45, "c": 13.197}, "sites": [["Ca", "4c", 0, 0.0146, 0.25], ["Ca", "8f", 0, 0.2729, 0.6039], ["Cu", "4a", 0, 0, 0], ["Cu", "4c", 0, 0.3227, 0.25], ["Cu", "8f", 0, 0.4402, 0.0836]], "relaxed_in": "r²SCAN", "starting_structure": "a calculated one from the Alexandria database"}, "ground_state": {"method": "r²SCAN", "program": "dft", "energy_above_hull_meV_per_atom": 9, "magnetic_order": "none"}, "notes_on_the_results": {"notes": ["The free electrons' plasma energy is 3.77 eV (4.0 along a, 2.8 along b and 4.3 along c). The plasmon is given for light polarised along c, where the crystal conducts best. With the transitions between bands, the lowest plasmon lies at 8.88 eV, where that polarisation's ε₁ rises through zero and ε₂, with the free electrons' part, is 1.2.", "For light polarised along c, the ε₂ of the transitions between bands is already over 1 at 0.3 eV, the lowest energy that is looked at, so no onset is given. A clear window, in which it stays under 1 just above the plasmon, is looked for only where the plasmon lies under 5 eV.", "At 633 nm, by axis, ε is −13 + 7.3i along a, −9.3 + 13i along b and −12 + 8.5i along c. Depending on the polarisation, it reflects 78% along a, 65% along b and 75% along c, a contrast of 13 points.", "The absorption of a small sphere of it in water has no strong, clear peak between 0.5 and 5 eV, but rises to 114 μm² per μm³ by 5 eV. The sphere's plasmon needs ε₁ near −3.5 and a small ε₂.", "From 3.96 eV to 4.11 eV, ε₁ is negative for one polarisation and positive for another, and that is the widest of several such stretches. But to count as hyperbolic it has to be larger in size than ε₂ in both, and no such range is 0.05 eV wide. Within that stretch it comes nearest at 4.04 eV, where ε is −2.0 + 4.1i along a, 0.13 + 5.7i along b and −2.0 + 3.8i along c."]}, "run_times": {"this_property": ["r²SCAN single point with independent-particle optics (14 atoms, 240 k-points, 120-point k-mesh for the optics, 222 bands, k·p interpolation between the k-points): 4.5 min on 4 vCPUs (AMD EPYC)."]}}